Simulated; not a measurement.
{"formula": "ZnZrN2", "space_group": "P3m1", "property": "point defect", "of": {"defect": "N vacancy", "site": ["N", "1c", "2/3", "1/3", 0.1898]}, "method": {"name": "DD-RSH-CAM supercell at one k-point, with the atoms held where r²SCAN left them after a search in PBEsol, and corrected for its size", "program": "VASP 6.6.1, with our DFT code for the band gap and the permittivities, and pydefect 0.10.1 for the correction", "known_error": "Seven anion vacancies' levels were 0.2 eV from measured ones on average."}, "notes": ["The remaining notes are on the crystal's structure and ground state.", "The gap in r²SCAN is typically 20 to 30% too narrow, by our tests."], "caution": "Some of these results are doubtful; see the notes after them.", "structure": {"cell": {"a": 3.279, "c": 5.274}, "sites": [["Zn", "1a", 0, 0, 0], ["Zr", "1b", "1/3", "2/3", 0.4479], ["N", "1a", 0, 0, 0.6332], ["N", "1c", "2/3", "1/3", 0.1898]], "relaxed_in": "r²SCAN", "starting_structure": "a calculated one from the Materials Project"}, "values": {"host_band_gap_eV": 3.39, "stable_charges": [3, 2, 1, 0, -1, -2, -3], "further_charges_may_be_stable": true, "transition_levels": [{"charges": "+3/+2", "above_valence_band_eV": 0.75, "below_conduction_band_eV": 2.64}, {"charges": "+2/+1", "above_valence_band_eV": 0.91, "below_conduction_band_eV": 2.48}, {"charges": "+1/0", "above_valence_band_eV": 2.76, "below_conduction_band_eV": 0.63}, {"charges": "0/-1", "above_valence_band_eV": 2.94, "below_conduction_band_eV": 0.45}, {"charges": "-1/-2", "above_valence_band_eV": 3.19, "below_conduction_band_eV": 0.2}, {"charges": "-2/-3", "above_valence_band_eV": 3.2, "below_conduction_band_eV": 0.19}]}, "ground_state": {"method": "r²SCAN", "program": "our DFT code", "energy_above_hull_meV_per_atom": 0, "magnetic_order": "none"}, "notes_on_the_results": {"notes": ["Charges from +3 to −3 were calculated, in a supercell of 72 atoms whose images lie 9.8 Å apart. There, at one mean-value k-point, away from Γ, VASP relaxed 17 defect structures with PBEsol, and then, with r²SCAN, the best at each charge that the defect held. A relaxation stops, often at its first step in the second functional, once it is predicted to gain under 4 meV more in the first or 8 meV in the second, and that gain is counted. One that runs out of steps may have up to 50 meV left. The size correction (after Kumagai and Oba) uses a static permittivity of 14 to 48 by axis. Of two sites it is on the one that is lowest at a charge of +3, by 0.44 eV in PBEsol. Its other charges were started only there, and on another site its levels may differ.", "VASP then ran DD-RSH-CAM on seven of the defect's structures and on the perfect cell, with the atoms held. Those are the states that were stable in r²SCAN or might become so, and the hybrid hasn't tested any other charge. The valence-band top is the perfect cell's highest level, moved by r²SCAN's step from its k-point to the true top, and the gap of 3.4 eV is DD-RSH-CAM's by our DFT code. DD-RSH-CAM's share of exact exchange falls from 100% at short range to 13% at long range, which is the inverse of the crystal's electronic permittivity, and is half way between at 0.3 Å. Where a band edge is made of d levels whose shell isn't full, DD-RSH-CAM's gap can be far too wide: by 1 to 3 eV in the monoxides from MnO to NiO (Liu et al., 2020, J. Phys.: Condens. Matter 32, 015502). In our tests it is 0.7 eV too wide in TiO₂, whose shell is empty, and in LiCoO₂, whose cobalt has no moment, it is 6.5 eV where HSE06 gives 4.2.", "As the Fermi level rises through the gap, the defect's charge goes from +3 to +2, then +1, then 0, then −1, then −2, then −3. (+3/+2) lies 0.75 eV above the valence-band top and 2.64 eV below the conduction-band bottom. (+2/+1) lies 0.91 eV above the valence-band top and 2.48 eV below the conduction-band bottom. (+1/0) lies 2.76 eV above the valence-band top and 0.63 eV below the conduction-band bottom. (0/−1) lies 2.94 eV above the valence-band top and 0.45 eV below the conduction-band bottom. (−1/−2) lies 3.19 eV above the valence-band top and 0.20 eV below the conduction-band bottom. (−2/−3) lies 3.20 eV above the valence-band top and 0.19 eV below the conduction-band bottom.", "Counting from the valence-band top, the study from r²SCAN's energies, in HSE06's gap of 3.2 eV, has (+3/+2) at 0.75 eV; (+2/+1) at 0.87 eV; (+1/0) at 2.48 eV; (0/−1) at 2.64 eV; (−1/−2) at 2.90 eV. That puts (+3/+2) 2.46 eV, (+2/+1) 2.34 eV, (+1/0) 0.72 eV, (0/−1) 0.56 eV and (−1/−2) 0.31 eV below HSE06's conduction-band bottom. Not all of that study's levels are settled.", "At a charge of +3, its 3 nearest Zn (at first 2.14 Å away) move about 0.45 Å outwards, and its 3 nearest Zr (at first 2.33 Å away) move about 0.15 Å outwards. At a charge of +2, with one unpaired electron, its 3 nearest Zn (at first 2.14 Å away) move about 0.25 Å outwards, and its 3 nearest Zr (at first 2.33 Å away) move about 0.1 Å outwards. At a charge of +1, its 3 nearest Zn (at first 2.14 Å away) move about 0.05 Å inwards, and its 3 nearest Zr (at first 2.33 Å away) move about 0.1 Å outwards. At a charge of 0, with one unpaired electron and 69% of the atoms' spin on four Zr and two Zn, its 3 nearest Zn (at first 2.14 Å away) move about 0.1 Å inwards, and its 3 nearest Zr (at first 2.33 Å away) move about 0.1 Å outwards. At a charge of −1, its 3 nearest Zn (at first 2.14 Å away) move about 0.15 Å inwards, and its 3 nearest Zr (at first 2.33 Å away) move about 0.05 Å outwards.", "That near the conduction-band bottom, and at so high a charge, (−1/−2) and (−2/−3) may not lie in the gap at all, given the error of the correction for the cell's size. Not every starting structure settled in the search for a distortion that traps an electron at a charge of +3, so a lower state at a charge of +2 may have been missed.", "The study in r²SCAN has these doubts, which the hybrid hasn't tested. With the Fermi level at the valence-band top, Zn on N's site and a distant vacancy of Zn together cost 1.2 eV less, so there this vacancy may turn into such a pair.", "The charges +2, 0 and −2 are stable by 0.09 eV at most, which is within this method's error, so they may not all be stable."]}, "run_times": {"this_property": ["Our DFT code, r²SCAN DFPT permittivity and Born charges with their ground state (4 atoms, 240 k-points, further k-points of its own for the field's response): 8 s on 4 vCPUs (AMD EPYC 9R45).", "Our DFT code, RPA@r²SCAN dielectric matrix at one q-point with its ground state (4 atoms, 9 k-points, 441 empty bands, 150 eV screening cutoff): 3 s on 4 vCPUs (Intel Xeon).", "Our DFT code, DD-RSH-CAM single point (4 atoms, 240 k-points): 14 s on 16 vCPUs (Intel Xeon).", "Our DFT code, DD-RSH-CAM's screened stand-in single point with band energies (4 atoms, 240 k-points, bands at 2 k-points): 20 s on 16 vCPUs (AMD EPYC).", "Our DFT code, r²SCAN single point (4 atoms, 240 k-points): 5 s on 4 vCPUs (AMD EPYC).", "Our DFT code, HSE06 single point with band energies, 2 runs (4 atoms, 240 k-points): 15 s (bands at 1 k-point) and 16 s (bands at 2 k-points) on 16 vCPUs (AMD EPYC).", "Our DFT code, r²SCAN single point with band energies (4 atoms, 450 k-points, bands at 4 k-points): 5 s on 4 vCPUs (AMD EPYC).", "Our DFT code, r²SCAN DFPT Γ-point phonons, permittivity and Born charges with their ground state (4 atoms, 240 k-points, further k-points of its own for the field's response): 20 s on 4 vCPUs (AMD EPYC).", "pydefect, finite-size charge corrections, 28 runs: 2 to 4 s each on 4 vCPUs, summing to 75 s.", "Its runs, timed or not, include those on the perfect crystal, and the semilocal search for the defect's structures."]}}